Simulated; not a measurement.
{"formula": "Cd3ZnO4", "space_group": "Pmn2_1", "property": "spontaneous polarisation and its reversal", "method": {"name": "r²SCAN, by the Berry phase along a path from a relaxed non-polar structure, at 0 K", "program": "The DFT code, with our own scripts for that structure, the path, the branch and the barrier", "known_error": "In our tests on 22 ferroelectric phases, the polarisation at 0 K was typically 28% from the one measured at finite temperature and usually too high, by half or more in all five with barriers under 5 meV per atom. At worst it was 6.6 times the measured one in SrBi₂Ta₂O₉ and 3.5 times in Sn₂P₂S₆, or 1.9 and 2.3 times other published values, which we took up only after seeing those misses. No measurement tests the barrier or the field."}, "notes": ["The polarisation is the change from the reference, a non-polar structure halfway to the reversed crystal, on the one branch that the Berry phase follows over 7 points of a path from there to the crystal, which are interpolated and not relaxed. It is the charge that this route carries, and one that moves other atoms, or turns whole molecules, can give another size or the opposite sign.", "The reference was relaxed with its symmetry held, and is given with its own axes, origin and order of sites.", "The shifts of the crystal's sites run from the reference to the crystal, and are measured from the mean of the O atoms.", "The ideal field comes from the path's steepest slope of the energy against the polarisation, with the whole crystal turning over at once. Real crystals switch at far lower fields, by moving the walls between domains, if they don't break down first.", "Of six far references that were found, DFT was given only the two that a learned potential, PET-OMat, chose after relaxing each itself. No value here is the potential's.", "Beside a near reference, a far one is taken for the top of the polar well only where a firm path with a low barrier leads to it.", "The remaining notes are on the crystal's structure and ground state.", "The gap of an oxide of Zn, Cd, In or tetravalent Sn in r²SCAN is often half the real one."], "caution": "Some of these results are doubtful; see the notes after them.", "structure": {"cell": {"a": 7.052, "b": 6.117, "c": 5.57}, "sites": [["Cd", "2a", 0, 0.1581, 0], ["Cd", "4b", 0.2477, 0.3307, 0.498], ["Zn", "2a", 0, 0.8292, 0.4963], ["O", "2a", 0, 0.1361, 0.6028], ["O", "2a", 0, 0.8259, 0.1433], ["O", "4b", 0.233, 0.6771, 0.6003]], "relaxed_in": "r²SCAN", "starting_structure": "a calculated one from the Alexandria database"}, "values": {"spontaneous_polarisation_μC_per_cm2": 67.6, "switching_barrier_upper_bound_meV_per_atom": 22.5, "polar_well_depth_upper_bound_meV_per_atom": 17.1, "ideal_switching_field_upper_bound_MV_per_cm": 12.0, "its_components_along_the_axes_μC_per_cm2": {"c": -67.6}, "quanta_between_branches_μC_per_cm2": {"c": 37.1}, "shifts_along_the_polarisation_Å": {"Cd1": 0.62, "Cd2": 0.63, "Zn": 0.64, "O1": 0.05, "O2": -0.18, "O3": 0.06}, "reference_band_gap_eV": 0.34, "reference_energy_above_the_crystal_meV_per_atom": 17.1, "reference_structure": {"space_group": "Pmmn", "origin_choice": 2, "cell": {"a": 4.717, "b": 7.481, "c": 6.478}, "sites": [["Cd", "2a", 0.25, 0.25, 0.1591], ["Cd", "4e", 0.25, 0.5037, 0.668], ["Zn", "2b", 0.25, 0.75, 0.1714], ["O", "2a", 0.25, 0.25, 0.8258], ["O", "2b", 0.25, 0.75, 0.8633], ["O", "4e", 0.25, 0.5174, 0.3223]]}}, "ground_state": {"method": "r²SCAN", "program": "dft", "energy_above_hull_meV_per_atom": 62, "magnetic_order": "none"}, "notes_on_the_results": {"notes": ["The path has a hump, 57% of the way from the crystal to the reference. It may be far smaller or absent on a better path, and another route could be easier. Without the hump, the barrier would be the reference's own height.", "The path has a gap at every point that was calculated.", "The search went on to far references, which take a large shear, or a shift of over 1.2 Å for some atom or 0.56 Å as a root mean square. Their paths' values are printed only for comparison, since a real crystal may well not switch by so long a route.", "A far one, in space group I4/mmm, lies 6.7 meV per atom above the crystal. It gives no firm polarisation, since it has no gap, or one under 0.15 eV, in r²SCAN (whose gaps are usually too narrow). Followed across the little gap that is left, its path gives a polarisation of 67.6 μC/cm² along −c and a barrier of at most 93.1 meV per atom, which are too unsure to be given as values.", "A far one, in space group Cmcm, lies 8.1 meV per atom above the crystal. It gives no firm polarisation, since it has no gap, or one under 0.15 eV, in r²SCAN (whose gaps are usually too narrow). Followed across the little gap that is left, its path gives a polarisation of 67.6 μC/cm² along −c and a barrier of at most 152 meV per atom, which are too unsure to be given as values."]}, "run_times": {"this_property": ["r²SCAN relaxation, 6 runs (16 atoms): from 8 s (72 k-points, 8 steps) to 16 s (96 k-points, 12 steps) on 16 vCPUs (AMD EPYC), summing to 64 s.", "r²SCAN single point, 4 runs: from 8 s (8 atoms, 972 k-points) to 18 s (16 atoms, 180 k-points) on 4 vCPUs (AMD EPYC), summing to 54 s.", "r²SCAN single point (16 atoms, 448 k-points): 12 s on 16 vCPUs (AMD EPYC).", "r²SCAN single point with band energies, 2 runs (16 atoms): 11 s (120 k-points, bands at 117 k-points) and 12 s (216 k-points, bands at 186 k-points) on 16 vCPUs (AMD EPYC).", "r²SCAN single point with band energies, 4 runs: from 8 s (8 atoms, 432 k-points, bands at 14 k-points) to 17 s (16 atoms, 216 k-points, bands at 8 k-points) on 4 vCPUs (AMD EPYC), summing to 53 s.", "r²SCAN single point with Berry-phase polarisation, 24 runs (16 atoms): from 33 s to 88 s (both of those: 144 k-points) on 4 vCPUs, summing to 27 min.", "r²SCAN single point with Berry-phase polarisation, 4 runs (16 atoms, 175 k-points): 31 to 42 s each on 16 vCPUs (AMD EPYC), summing to 2.5 min.", "The learned potential PET-OMat, screening of polarisation-switching paths (16 atoms, 6 paths): 26 s on 4 vCPUs (Intel Xeon).", "Together these used 3.0 vCPU-hours."]}}